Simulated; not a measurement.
{"formula": "Mn2ZrS4", "space_group": "P4_122", "property": "magnetic ordering temperature, exchange couplings and magnons", "method": {"name": "r²SCAN linear response, with a classical Monte Carlo", "program": "The DFT code and UppASD 6.0.2"}, "notes": ["The spins are turned slightly, with all the electrons free to relax, and the energy is mapped on E = −Σ J e·e over pairs of unit vectors, so a positive J favours parallel spins.", "The Curie–Weiss temperature is much rougher than an ordering temperature, and can have the wrong sign where couplings compete.", "A coupling's neighbours are the number of such pairs that an atom of its first site has, on average.", "With the same couplings, quantum spins S would have mean-field and Curie–Weiss temperatures (S + 1)/S times as large as these classical ones.", "An element's sites are numbered as they come in the structure.", "The remaining notes are on the crystal's structure and ground state.", "r²SCAN can choose the wrong magnetic order, or give one to a crystal that really has none."], "caution": "Some of these results are doubtful; see the notes after them.", "values": {"curie_temperature_K": 173, "mean_field_temperature_K": 286, "curie_weiss_temperature_K": -432, "model_keeps_the_order": true, "magnon_bandwidth_meV": 33, "mean_spins_with_what_they_induce_μB": {"Mn1": 4.89, "Mn2": 4.89}, "chief_couplings": [{"pair": "Mn1–Mn1", "distance_Å": 3.69, "neighbours": 2, "spins": "parallel", "J_meV": -7.1}, {"pair": "Mn1–Mn1", "distance_Å": 7.47, "neighbours": 2, "spins": "parallel", "J_meV": -2.0}, {"pair": "Mn1–Mn1", "distance_Å": 7.47, "neighbours": 2, "spins": "parallel", "J_meV": -0.2}, {"pair": "Mn1–Mn2", "distance_Å": 4.35, "neighbours": 4, "spins": "opposed", "J_meV": -15.1}, {"pair": "Mn1–Mn2", "distance_Å": 4.4, "neighbours": 2, "spins": "opposed", "J_meV": -14.5}, {"pair": "Mn2–Mn2", "distance_Å": 4.57, "neighbours": 4, "spins": "parallel", "J_meV": -0.6}, {"pair": "Mn2–Mn2", "distance_Å": 7.46, "neighbours": 2, "spins": "parallel", "J_meV": -1.7}, {"pair": "Mn2–Mn2", "distance_Å": 7.46, "neighbours": 8, "spins": "parallel", "J_meV": -1.0}, {"pair": "Mn2–Mn2", "distance_Å": 7.46, "neighbours": 2, "spins": "parallel", "J_meV": -0.3}, {"pair": "Mn2–Mn2", "distance_Å": 8.75, "neighbours": 4, "spins": "parallel", "J_meV": -0.9}, {"pair": "Mn2–Mn2", "distance_Å": 8.75, "neighbours": 4, "spins": "parallel", "J_meV": 0.1}]}, "structure": {"cell": {"a": 7.469, "c": 10.508}, "sites": [["Mn", "4a", 0, 0.2458, 0], ["Mn", "4c", 0.2497, 0.2497, 0.375], ["Zr", "4b", 0.5, 0.2336, 0], ["S", "8d", 0.0104, 0.2484, 0.7558], ["S", "8d", 0.2534, 0.4857, 0.9942]], "relaxed_in": "r²SCAN", "starting_structure": "a calculated one from the Alexandria database"}, "ground_state": {"method": "r²SCAN", "program": "dft", "energy_above_hull_meV_per_atom": 21, "magnetic_order": "ferrimagnetic"}, "notes_on_the_results": {"notes": ["In this calculation it is an insulator, with a gap of 0.37 eV. That is judged on a k-mesh, between whose points so narrow a gap may close.", "All of one atom's couplings add up to: Mn1 +73.7, Mn2 +74.4 meV. In such a sum each counts as positive where it favours this order. The model fades them out between 7 and 14 Å, and each sum is of the faded ones, though the chief couplings are given whole. In the model, parallel spins lie 93 meV per spin above this order, with the structure held.", "In the model this order is stable against every small turn, so no spiral, canting or other order lies lower.", "The magnons are from linear spin-wave theory without anisotropy, and long waves travel at 12 km/s in the fastest direction and 8.6 in the slowest.", "The response is on a k-mesh of 64 points, with a smearing of 0.05 eV.", "For Cr, Mn, Fe and Ni, r²SCAN's couplings are usually too strong (judging by Alaei et al., arXiv:2504.15764). Classical spins order too low, which partly hides that in the temperature.", "The remaining notes are on the crystal's structure and ground state.", "Without a U, the gap in r²SCAN of a compound with moments on an open d shell can be several times too narrow."]}, "run_times": {"this_property": ["r²SCAN single point (28 atoms, 36 k-points, spin-polarised, light settings): 13 s on 16 vCPUs (AMD EPYC).", "r²SCAN single point with exchange couplings (28 atoms, 64 k-points, spin-polarised): 25 min on 16 vCPUs (Intel Xeon).", "UppASD, classical Heisenberg Monte Carlo temperature scan with the model's ground state and spin waves (8 spins and 648 couplings per cell, supercells of some thousands of spins): 97 s on 2 vCPUs (AMD EPYC).", "Together these used 6.7 vCPU-hours."]}}